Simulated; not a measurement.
{"property": "core-level binding energies and their shifts (XPS)", "surface": "bare C54-TiSi₂(001)", "species": "H2S (hydrogen sulfide), adsorbed whole. Its S is bonded to 1 Ti of the surface.", "structure_from": "r²SCAN+rVV10 in our DFT code relaxed it, after a search with a learned potential. It's the lowest structure found in which the adsorbate stays whole, but the search also met a lower product of a reaction. In that functional it lies at -0.92 eV from the clean slab and the free adsorbate.", "series": ["Core levels after adsorption of the hydrides of Si, P, S and Cl on bare C54-TiSi₂(001), changing the element", "Core levels after adsorption of the hydrides of group 16 on bare C54-TiSi₂(001), changing the element", "Core levels after adsorption of H2S and the thiols, RSH, on bare C54-TiSi₂(001), changing the group R", "Core levels after adsorption of H2S on bare silicides and aluminides, changing the compound"], "slab": "The slab was cut from the bulk crystal, with 4 atomic layers. The lowest 2 are held at the bulk's places. Here its cell has 32 Ti, 64 Si, S and 2 H in all, on 1.57 nm², which makes 0.64 of the added species per nm². This four-layer slab takes a slight (2×1) distortion, which is calculated and not a measured one. The clean face is metastable, as a rearranged form of a slab of 96 atoms lies about 1.1 eV lower in r²SCAN+rVV10.", "definition": "A binding energy is the energy that takes one electron out of that atom's core shell, with the other electrons relaxed and the nuclei held, as in the main line of an X-ray photoelectron spectrum (XPS). It counts from the Fermi level. For a shift from a gas, the clean face's work function is added. A shift is this line less the other, so that a positive one is a higher binding energy. Its initial-state part is the change in the depth of the shell's Kohn–Sham level without a hole, and its final-state part is the rest, which is negative where the hole is better screened. Satellites, multiplets and vibrations are left out.", "method": "Plane-wave PAW DFT in VASP 6.6.1, in r²SCAN, RPBE and PBEsol, all on that one structure, with a cutoff of 450 eV, real-space projectors, Gaussian smearing of 0.15 eV, a Γ-centred 3×3 mesh, and the Coulomb kernel cut off across the vacuum. The PAW files are Ti_sv, Si_GW, S_GW and H. Each energy is the difference of two self-consistent total energies, with and without the hole (ΔSCF). The hole is spherical and has no spin, and the rest of the core is frozen. The runs have no spin. The electron goes to the Fermi level. Our own classical correction, for a charge and its mirror image with the calculated dipole, takes out the repulsion of the hole's periodic images. Charges are Bader's, from critic2, and count the hole's own. They're only a rough guide to a shift, since a hole makes its atom's basin swell, and the border between two atoms of one element moves easily. So a species' gain of Bader electrons overstates what the hole draws from the slab, most of all where its atom is bonded to the surface. A bond here is a distance within about 0.4 Å of the sum of two covalent radii.", "scale": "The calculation gives only differences, so each functional is made to match one measured line of each element, which no shift depends on: S 2p3/2 at 170.2 eV in H2S gas (as given by Jolly, 1980); Ti 2p3/2 at 453.8 eV from the Fermi level in titanium (as given by the X-Ray Data Booklet); Si 2p3/2 at 107.1 eV in SiH4 gas (our estimate from the 107.3 eV that Ozaki et al., 2016 give for Si 2p, which we take for the doublet's centre).", "known_errors": "Our lab check was on faces of metals, clean and with atoms or small molecules. r²SCAN missed 19 measured shifts of the substrate's own top atoms by 0.07 eV on average, or 20% of their mean size (RPBE by 0.06 eV and PBEsol by 0.06 eV), and by 0.1 at most, and had the right sign in 15 of the 15 of 0.2 eV or more. It missed 34 binding energies by 0.20 eV on average, or 0.05% (RPBE by 0.26 eV and PBEsol by 0.27 eV), and by 0.7 at most. In a change of those from one species or surface to another it missed by 0.29 eV, or 23% of the changes' mean size. That met our own marks. It had no case like this one, with such a species on this sort of substrate, so these values' errors may be larger. The scale of Ti is set in a metallic crystal, and carries over to other materials less well. On such scales r²SCAN's binding energies of gases were off from measurements by -0.1 to +0.1 eV for Sn, -1.2 to -0.3 eV for Ti, -1.1 to -0.3 eV for Cr, +0.3 to +0.4 eV for Fe and +0.2 to +0.9 eV for Co (at most 0.3%), and no other element was tested. A distance between such a line and another element's has that error too, and shifts between like compounds should be surer. On the molecules by which we chose the PAW files, r²SCAN's shifts differed on average from those of all-electron PySCF, whose whole core relaxes, by 0.29 eV for S (6%; 6 molecules; 0.05 eV in the final-state part alone), 0.09 eV for Ti (3%; 3 molecules; 0.10 eV in the final-state part alone) and 0.18 eV for Si (7%; 6 molecules; 0.11 eV in the final-state part alone). In tests on Al, Cu or Ru, a line moved by 0.02 eV on average and 0.07 at most with the holes twice as far apart, at the same coverage (6 holes, in PBEsol); by 0.01 eV on average and 0.02 at most with a finer k-mesh (6 holes, in PBEsol); by 0.04 eV on average and 0.14 at most with a cutoff of 600 eV and exact projectors (6 holes, in r²SCAN). At the top of a tall species the holes' distance moved one by 0.11 eV. No thicker slab of a metal was tested. No shift of a surface species from a free molecule was checked against measurements, and such a one also has the error of the face's vacuum level. The lines are for this coverage, and include the field of the species in the other cells. In three PBEsol tests outside metals, a quarter of the coverage moved a line by 0.14 to 0.37 eV, or 14 to 27% of the species' change to the vacuum level. A line also depends on its structure: bonds 0.02 Å shorter moved one molecule's Hf 4f by 0.22 eV.", "substrate": {"about": "Its own lines are of a hole in a supercell of 108 atoms of the bulk crystal, at the slab's calculated lattice. The scales' crystals have lattices of their own, so even a pure metal's line can differ a little from the one that sets its scale.", "binding_energy_eV": {"Ti 2p3/2": {"r²SCAN": 453.35, "RPBE": 453.39, "PBEsol": 453.36}, "Si 2p3/2": {"r²SCAN": 98.97, "RPBE": 99.08, "PBEsol": 99.16}}, "clean_face's_work_function_eV": {"r²SCAN": 3.76, "RPBE": 3.66, "PBEsol": 3.84}, "work_function_with_the_species_in_r²SCAN_eV": 3.49}, "lines": [{"line": "S 2p3/2", "atom": "S1", "which_is": "S in H2S, bonded to 2 H, and to Ti of the surface", "atoms_like_it_with_itself": 1, "bond_lengths_ang": {"H": [1.35, 1.35], "surface Ti": [2.61]}, "height_over_the_clean_face's_outermost_heavy_atom_ang": 2.6, "binding_energy_eV": {"r²SCAN": 164.34, "RPBE": 164.23, "PBEsol": 164.23}, "shifts": [{"from": "free H2S's S bonded to 2 H", "eV": {"r²SCAN": -2.1, "RPBE": -2.31, "PBEsol": -2.13}, "initial-state_part_in_r²SCAN_eV": 1.28, "final-state_part_in_r²SCAN_eV": -3.38}], "in_r²SCAN": {"bader_charge_without_and_with_the_hole_e": [-0.05, -0.22], "species'_gain_of_bader_electrons_with_the_hole": 0.73, "correction_for_the_hole's_images_already_included_eV": 0.0}}, {"line": "Ti 2p3/2", "atom": "Ti2", "which_is": "surface Ti bonded to 8 Si, and to S of the species", "atoms_like_it_with_itself": 1, "bond_lengths_ang": {"Si": "2.55 to 2.89", "species S": [2.61]}, "height_over_the_clean_face's_outermost_heavy_atom_ang": 0.0, "binding_energy_eV": {"r²SCAN": 453.85, "RPBE": 453.85, "PBEsol": 453.82}, "shifts": [{"from": "the substrate's own line", "eV": {"r²SCAN": 0.5, "RPBE": 0.46, "PBEsol": 0.46}, "initial-state_part_in_r²SCAN_eV": 0.84, "final-state_part_in_r²SCAN_eV": -0.34}], "in_r²SCAN": {"bader_charge_without_and_with_the_hole_e": [1.27, 0.86], "correction_for_the_hole's_images_already_included_eV": 0.0}}], "agreement_of_the_functionals": {"shifts_whose_sign_they_agree_on": 2, "shifts_whose_sign_they_disagree_on": 0, "their_mean_span": "0.13 eV, or 10% of the shifts' mean size"}, "clean_face's_top_atoms'_binding_energies_in_r²SCAN_eV": ["Ti bonded to 8 Si, 0.1 Å deep: 453.74", "Ti bonded to 10 Si, 2.2 Å deep: 453.35", "Ti bonded to 10 Si, 2.1 Å deep: 453.68"], "structure": {"about": "In Å, with z along the outward normal. The atoms with lines are numbered, and the rest of the species and the slab's nearest atoms follow.", "cell_ang": [[12.547, 0.0, 0.0], [-1.763, 12.492, 0.0], [0.0, 0.0, 20.0]], "atoms": ["S1 0.00 0.00 0.00", "Ti2 0.07 -0.06 -2.60", "H 1.26 0.29 0.37", "H 0.17 -1.31 0.29", "Si 0.49 -1.37 -4.75", "Si -0.45 1.25 -4.79", "Si -0.79 2.40 -2.68", "Si -1.83 -1.99 -2.61", "Si 2.78 -0.76 -2.69", "Si -2.71 0.39 -2.62", "Si 0.93 -2.76 -2.59", "Si 1.73 2.30 -2.67", "Ti 2.25 0.76 -4.71", "Ti -2.24 -0.80 -4.82"]}, "run_times": ["the ground state of a slab in VASP, in PBEsol and then RPBE and then r²SCAN (99 atoms): 2,861 s on 16 vCPUs (AMD EPYC).", "a core hole of a slab in VASP, in PBEsol and then RPBE and then r²SCAN, 2 runs (99 atoms): 1,507 to 3,764 s each on 16 vCPUs (AMD EPYC)."]}